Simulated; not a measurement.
{"formula": "BaSr2Mg2Ga2", "space_group": "R-3m", "property": "relaxed structure and formation energy", "method": {"name": "r²SCAN", "program": "dft", "known_error": "On alloys and other crystals with few anions or none in our tests, it missed measured formation enthalpies by 0.05 eV per atom and volumes by 1.5% on average. Its competing phases and elements may have used any of our builds. Put on one zero, their energies agreed within 0.13 meV per atom in nine of ten, but about one magnetic run in fifty ended in another state."}, "notes": ["A learned potential took the relaxation's first steps, and DFT finished it. No distortion of lower symmetry was looked for, except any that an order of spins or orbitals brings, so the crystal may be unstable against one.", "The hull is built from a list of measured and predicted phases of these elements, in the same method. Most of those were relaxed by a learned potential and then loosely by DFT, which in a few left the potential's cell as it was.", "The states at the Fermi level are averaged over about 0.1 eV.", "Our list of phases has no other structure of this formula, so none was compared."], "values": {"formation_energy_eV_per_atom": -0.269, "energy_above_hull_meV_per_atom": 68, "cohesive_energy_eV_per_atom": 2.37, "band_gap_eV": 0.0, "states_at_fermi_level_per_eV_per_atom": 0.48, "unenhanced_sommerfeld_coefficient_mJ_per_K2_per_mol_of_atoms": 1.13, "density_g_per_cm3": 3.56, "volume_Å3_per_atom": 33.36, "magnetic_order": "none", "dimensions_of_bonding": 3, "is_polar": false, "nearest_neighbours_Å": {"Mg–Ga": 2.88, "Sr–Ga": 3.29, "Ba–Mg": 3.73}, "neighbours": {"Ba": "6 Mg at 3.73 Å, 6 Ga at 3.83 Å and 2 Sr at 4.15 Å", "Sr": "3 Ga at 3.29 Å, 3 Mg at 3.37 Å, 3 Sr at 3.88 Å and 1 Ba at 4.15 Å", "Mg": "3 Ga at 2.88 Å, 3 Sr at 3.37 Å and 3 Ba at 3.73 Å", "Ga": "3 Mg at 2.88 Å, 3 Sr at 3.29 Å and 3 Ba at 3.83 Å"}, "lowest_mixture_of_other_formulas": [{"formula": "SrMgGa", "space_group": "P4/nmm", "share_of_atoms": 0.309, "formation_energy_eV_per_atom": -0.382, "structure_is_from": "Alexandria"}, {"formula": "Ba2MgGa", "space_group": "Cmcm", "share_of_atoms": 0.286, "formation_energy_eV_per_atom": -0.299, "structure_is_from": "Alexandria"}, {"formula": "Sr8Ga7", "space_group": "P2_13", "share_of_atoms": 0.238, "formation_energy_eV_per_atom": -0.481, "structure_is_from": "the Materials Project"}, {"formula": "SrMg2", "space_group": "P6_3/mmc", "share_of_atoms": 0.167, "formation_energy_eV_per_atom": -0.111, "structure_is_from": "the Materials Project"}], "energy_above_that_mixture_meV_per_atom": 68}, "structure": {"cell": {"a": 4.973, "c": 32.703}, "sites": [["Ba", "3a", 0, 0, 0], ["Sr", "6c", 0, 0, 0.1268], ["Mg", "6c", 0, 0, 0.406], ["Ga", "6c", 0, 0, 0.2558]], "relaxed_in": "r²SCAN", "before_relaxation": {"source": "a calculated one from the Alexandria database", "space_group": "R-3m", "cell": {"a": 4.993, "c": 32.946}, "sites": [["Ba", "3a", 0, 0, 0], ["Sr", "6c", 0, 0, 0.1259], ["Mg", "6c", 0, 0, 0.4041], ["Ga", "6c", 0, 0, 0.2566]]}}, "notes_on_the_results": {"notes": ["The formation energy is relative to bcc Ba, fcc Sr (ferromagnetic in r²SCAN, unlike the real metal; the moments lower that metal by about 8 meV per Sr atom), hcp Mg and α-Ga.", "The relaxation ended with a net 0.21 μB in its cell of 7 atoms, which counts as only a trace, so the final run had no spin."]}, "run_times": {"relaxation_and_ground_state": ["The learned potential PET-MAD, first guess at the structure, which DFT may not use (7 atoms): 16 s on 4 vCPUs (Intel Xeon).", "r²SCAN single point, 4 runs (7 atoms): from 8 s (196 k-points, light settings) to 16 s (49 k-points, spin-polarised) on 4 vCPUs (AMD EPYC), summing to 51 s.", "r²SCAN relaxation (7 atoms, 242 k-points, spin-polarised, 5 steps): 17 s on 16 vCPUs (AMD EPYC).", "r²SCAN single point with band energies (7 atoms, 242 k-points, bands at 104 k-points): 21 s on 4 vCPUs (AMD EPYC).", "Together these used 10 vCPU-minutes."]}}